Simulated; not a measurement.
{"formula": "TiNiAu", "space_group": "I4mm", "property": "relaxed structure and formation energy", "method": {"name": "r²SCAN", "program": "our DFT code", "known_error": "On alloys and other crystals with few anions or none in our tests, it missed measured formation enthalpies by 0.05 eV per atom and volumes by 1.5% on average. Its competing phases and elements may have used any of our builds. Put on one zero, their energies agreed within 0.13 meV per atom in nine of ten, but about one magnetic run in fifty ended in another state."}, "notes": ["A learned potential took the relaxation's first steps, and DFT finished it. No distortion of lower symmetry was looked for, except any that an order of spins or orbitals brings, so the crystal may be unstable against one.", "The values with spin–orbit coupling rest on a further run, with no atom moved. All the others leave it out. In our tests on six compounds, our DFT code and VASP differed by 0.01 eV per atom on average in the coupling's effect on the formation energy.", "The hull is built from a list of measured and predicted phases of these elements, in the same method. Most of those were relaxed by a learned potential and then loosely by DFT, which in a few left the potential's cell as it was.", "In our tests the cohesive energies of 22 transition metals missed by 0.4 eV per atom on average, and a compound carries its elements' errors in proportion.", "The states at the Fermi level are averaged over about 0.1 eV.", "The formation energy is relative to ω-Ti (lower in r²SCAN than its usual form), ferromagnetic fcc Ni and fcc Au.", "Our list of phases has no other structure of this formula, so none was compared."], "values": {"formation_energy_eV_per_atom": -0.468, "energy_above_hull_meV_per_atom": 10, "cohesive_energy_eV_per_atom": 4.72, "band_gap_eV": 0.0, "states_at_fermi_level_per_eV_per_atom": 0.41, "unenhanced_sommerfeld_coefficient_mJ_per_K2_per_mol_of_atoms": 0.96, "density_g_per_cm3": 11.62, "volume_Å3_per_atom": 14.45, "magnetic_order": "none", "formation_energy_with_spin_orbit_eV_per_atom": -0.492, "band_gap_with_spin_orbit_eV": 0.0, "states_at_fermi_level_with_spin_orbit_per_eV_per_atom": 0.4, "dimensions_of_bonding": 3, "is_polar": true, "nearest_neighbours_Å": {"Ti–Ni": 2.56, "Ti–Au": 2.68}, "neighbours": {"Ti": "5 Ni (4 at 2.56 and 1 at 3.02 Å), 5 Au (1 at 2.68 and 4 at 2.73 Å) and 4 Ti at 3.21 Å", "Ni": "5 Ti (4 at 2.56 and 1 at 3.02 Å) and 5 Au (1 at 2.70 and 4 at 2.72 Å)", "Au": "5 Ti (1 at 2.68 and 4 at 2.73 Å), 5 Ni (1 at 2.70 and 4 at 2.72 Å) and 4 Au at 3.21 Å"}, "shortest_distances_of_other_pairs_Å": {"Ni–Ni": 3.21}, "lowest_mixture_of_other_formulas": [{"formula": "TiAu2", "space_group": "Cmcm", "share_of_atoms": 0.4, "formation_energy_eV_per_atom": -0.489, "structure_is_from": "our own calculations"}, {"formula": "Ti2Ni2Au", "space_group": "P4/mbm", "share_of_atoms": 0.333, "formation_energy_eV_per_atom": -0.473, "structure_is_from": "Alexandria"}, {"formula": "TiNi3", "space_group": "P6_3/mmc", "share_of_atoms": 0.267, "formation_energy_eV_per_atom": -0.465, "structure_is_from": "the Materials Project"}], "energy_above_that_mixture_meV_per_atom": 10}, "structure": {"cell": {"a": 3.214, "c": 8.396}, "sites": [["Ti", "2a", 0, 0, 0], ["Ni", "2a", 0, 0, 0.3594], ["Au", "2a", 0, 0, 0.6807]], "relaxed_in": "r²SCAN", "before_relaxation": {"source": "a calculated one, made by putting other elements into a structure from the Materials Project or the Crystallography Open Database and relaxing it with the learned potential PET-OMat", "space_group": "I4mm", "cell": {"a": 3.244, "c": 8.421}, "sites": [["Ti", "2a", 0, 0, 0], ["Ni", "2a", 0, 0, 0.3589], ["Au", "2a", 0, 0, 0.6801]]}}, "notes_on_the_results": {"notes": ["The relaxed crystal is itself among the listed phases, one built by analogy with a form of TiNiCu.", "No lower state came from starting with parallel or opposed spins."]}, "run_times": {"relaxation_and_ground_state": ["Our DFT code, r²SCAN single point, 9 runs: from 4 s (3 atoms, 200 k-points, spin-polarised) to 27 s (6 atoms, 512 k-points, spin-polarised, light settings) on 4 vCPUs, summing to 1.8 min.", "Our DFT code, r²SCAN relaxation, 2 runs (3 atoms): 15 s (864 k-points, 6 steps) and 17 s (5,400 k-points, 4 steps) on 4 vCPUs.", "Our DFT code, r²SCAN single point with band energies (3 atoms, 972 k-points, bands at 387 k-points): 15 s on 4 vCPUs (Intel Xeon 6975P-C).", "Our DFT code, r²SCAN single point with density of states (3 atoms, 3,087 k-points): 20 s on 4 vCPUs (Intel Xeon Platinum 8488C).", "Our DFT code, r²SCAN+SOC single point with density of states (3 atoms, 3,087 k-points): 46 s on 4 vCPUs (Intel Xeon 6975P-C).", "Together these used 15 vCPU-minutes."]}}